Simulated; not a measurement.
{"material": "Ir(111) on La₂SiO₅(100) (X1 oxyorthosilicate structure)", "family": "metal films on oxides and halides", "design": {"metal": "Ir(111)", "substrate": "La2SiO5(100)"}, "interface": "Ir(111) on La₂SiO₅(100) (X1 oxyorthosilicate structure)", "metal_structure": "fcc", "model": "A clean film on a clean face, at 0 K. It is strained to a common cell with at least six of its atoms to a layer, and never to a smaller one or a multiple of that, even where the two lattices match, so it usually meets the face at many different sites. The work of adhesion is the work to part them, or twice the metal's surface energy if that is less. The contact angle follows from it by the Young–Dupré equation.", "method": "r²SCAN+rVV10 with PAW at 450 eV, in the DFT code. The learned potential PET-MAD searched for the face's reconstruction and the film's placing, and DFT relaxed the lowest that it found, with the ceramic's lower half held and the film's outer layers rigid. There is no dipole correction. Each material's crystal and surface energy, and an insulator's band edges, were calculated once beforehand, and aren't among this design's timed runs.", "check_against_measurements": {"summary": "The work of adhesion was compared with published wetting, mostly read at second hand (Harding 1970, Ogino 1973, Li 1992, Gladkikh 2015, and others). Nearly all is of liquid drops, whose works were divided by 0.78, the median ratio of the liquids' measured tensions to the calculated surface energies. On 46 pairs, changes were 0.73 J/m² off, against 0.84 for predicting none, but changes of substrate alone were no better than predicting none, and Fe, Co and Ni on silica came out about 1 J/m² too low. So the least change is supported only for a change of metal. A single contact angle, fitted to all pairs, does better, at 0.60. Pairs that reacted in the laboratory were left out, though some are allowed here, such as Ti on MgO. The angle was not scored, and the height and the barrier are unchecked. Three pairs that were found later, on Y₂O₃ and BaTiO₃, were missed by 0.4 to 0.6 J/m², and leave those figures nearly as they are. Only 16 of the listed crystals were compared, so the rest are unchecked, as are films of Sb, Bi and compounds.", "properties": {"work of adhesion": {"bar": "missed, with an error in a change of 0.73 J/m² where at most 0.45 was allowed, and 73% of signs right where 80% were needed", "least_change_taken_as_resolved": "0.8 J/m²"}}, "failed": {"a work of adhesion's change between two substrates": "an error in a change of 0.68 J/m², against a bar of 0.45 and 0.60 for predicting no change"}}, "caution": "Some of these results are doubtful; see the notes after them.", "work_of_adhesion_J_per_m2": 1.05, "work_to_part_J_per_m2": 1.05, "work_to_part_before_sides_relax_J_per_m2": 1.68, "work_to_part_by_PET_MAD_J_per_m2": 0.67, "given_back_as_sides_relax_J_per_m2": {"film": 0.11, "ceramic": 0.52}, "contact_angle_degrees": 130, "metal_surface_energy_J_per_m2": 2.91, "ceramic_surface_energy_mean_of_both_faces_J_per_m2": 1.08, "first_layer_above_highest_ceramic_atom_angstrom": 2.22, "first_layer_to_nearest_ceramic_atom": {"Ir–O": {"least_angstrom": 2.08, "mean_angstrom": 3.14, "film_atoms": 17, "film_atoms_near_the_least": 3, "near_means_within_angstrom": 0.35}, "Ir–La": {"least_angstrom": 3.02, "mean_angstrom": 3.62, "film_atoms": 17, "film_atoms_near_the_least": 6, "near_means_within_angstrom": 0.35}, "Ir–Si": {"least_angstrom": 3.27, "mean_angstrom": 3.99, "film_atoms": 17, "film_atoms_near_the_least": 3, "near_means_within_angstrom": 0.35}}, "in_the_top_angstrom_of_a_cell_of_the_bare_face": "6 O, 2 La and 2 Si", "area_angstrom2": 104.9, "film_principal_strains": [0.0022, -0.0324], "angle_as_laid_between_film_shortest_in_plane_bond_and_face_shortest_repeat_degrees": 19.5, "k_mesh": [4, 2, 1], "electron_barrier_with_HSE06_edges_eV": 3.54, "ceramic_HSE06_gap_on_its_mesh_eV": 6.28, "barrier_range_over_the_middle_atoms_eV": 0.82, "barrier_definition": "The bulk's HSE06 conduction edge, lined up on the electrostatic potential at the slab's middle atoms, less the slab's r²SCAN+rVV10 Fermi level. The range is the span of those atoms' line-ups. That span is between single sites of a thin, relaxed slab, and isn't the mean's error. In 173 test designs the innermost atoms alone moved the mean by at most about 0.25 eV.", "bulk_HSE06_and_r2SCAN_edges_seconds_on_16_CPUs": 377, "crystals": ["La₂SiO₅ is indexed in P21/c, with a = 9.288 Å, b = 7.463 Å, c = 7.031 Å, β = 108.5°, as DFT relaxed it. It started from the Materials Project's entry mp-5152, which PET-MAD relaxed first."], "structure_relaxed_by_PET_MAD": {"cell_angstrom": [[0.0, 7.031, 0.0], [-14.926, 0.0, 0.0], [0.0, 0.0, 27.161]], "elements": ["O", "O", "O", "O", "La", "La", "La", "La", "O", "O", "O", "O", "Si", "Si", "Si", "Si", "O", "O", "O", "O", "O", "O", "O", "O", "O", "O", "O", "O", "La", "La", "La", "La", "La", "La", "La", "La", "O", "O", "O", "O", "O", "O", "O", "O", "O", "O", "O", "O", "Si", "Si", "Si", "Si", "O", "O", "O", "O", "La", "La", "La", "La", "O", "O", "O", "O", "Ir", "Ir", "Ir", "Ir", "Ir", "Ir", "Ir", "Ir", "Ir", "Ir", "Ir", "Ir", "Ir", "Ir", "Ir", "Ir", "Ir", "Ir", "Ir", "Ir", "Ir", "Ir", "Ir", "Ir", "Ir", "Ir", "Ir", "Ir", "Ir", "Ir", "Ir", "Ir", "Ir", "Ir", "Ir", "Ir", "Ir", "Ir", "Ir", "Ir", "Ir", "Ir", "Ir", "Ir", "Ir", "Ir", "Ir", "Ir", "Ir", "Ir", "Ir", "Ir", "Ir", "Ir", "Ir", "Ir", "Ir", "Ir", "Ir", "Ir", "Ir", "Ir", "Ir", "Ir", "Ir", "Ir", "Ir", "Ir"], "positions_angstrom": [[-2.059, 3.376, 5.5], [-9.522, 3.376, 5.5], [-1.668, 6.892, 5.501], [-9.131, 6.892, 5.501], [-4.406, 3.272, 5.561], [-11.868, 3.272, 5.561], [-6.784, 6.788, 5.561], [-14.246, 6.788, 5.561], [-4.18, 5.598, 5.518], [-11.643, 5.598, 5.518], [-7.01, 2.082, 5.517], [-14.473, 2.082, 5.517], [-0.591, 3.194, 6.141], [-8.054, 3.194, 6.141], [-3.137, 6.709, 6.142], [-10.6, 6.709, 6.142], [-4.153, 1.001, 6.192], [-11.616, 1.001, 6.192], [-7.038, 4.517, 6.192], [-14.501, 4.517, 6.192], [-0.87, 2.943, 7.774], [-8.333, 2.943, 7.774], [-2.858, 6.459, 7.774], [-10.321, 6.459, 7.774], [-6.56, 6.822, 7.823], [-14.023, 6.822, 7.823], [-4.633, 3.306, 7.822], [-12.096, 3.306, 7.822], [-4.654, 0.99, 8.697], [-12.117, 0.99, 8.697], [-6.54, 4.506, 8.697], [-14.003, 4.506, 8.697], [-0.957, 0.754, 8.948], [-8.425, 0.758, 8.987], [-2.78, 4.273, 9.019], [-10.225, 4.262, 8.972], [-2.812, 1.996, 9.795], [-10.288, 1.969, 9.744], [-0.907, 5.473, 9.792], [-8.355, 5.503, 9.757], [-4.769, 5.722, 10.047], [-12.282, 5.752, 10.058], [-6.351, 2.189, 10.046], [-14.006, 2.21, 9.751], [-0.392, 0.788, 11.443], [-8.055, 0.828, 11.431], [-3.209, 4.318, 11.559], [-10.605, 4.325, 11.401], [-4.198, 5.656, 11.61], [-11.68, 5.566, 11.586], [-6.98, 2.074, 11.582], [-14.252, 2.064, 11.389], [-0.327, 3.281, 11.842], [-7.942, 3.351, 11.846], [-3.081, 6.824, 11.842], [-10.647, 6.757, 11.985], [-0.785, 5.558, 12.157], [-8.364, 5.594, 12.152], [-2.638, 2.054, 12.158], [-10.412, 2.055, 12.143], [-5.464, 5.716, 12.631], [-12.893, 5.267, 12.628], [-5.817, 1.837, 12.685], [-12.795, 1.88, 12.012], [-8.033, 6.587, 15.078], [-7.195, 11.111, 15.074], [-6.261, 8.648, 14.744], [-10.673, 6.999, 15.022], [-9.829, 11.55, 15.05], [-8.909, 9.062, 15.059], [-13.318, 7.405, 15.073], [-12.453, 4.938, 14.67], [-11.576, 9.506, 15.089], [-15.947, 7.825, 15.044], [-15.084, 5.336, 15.123], [-14.186, 9.88, 15.043], [-18.567, 8.228, 15.083], [-17.694, 5.754, 15.062], [-16.827, 10.296, 15.079], [-20.311, 6.126, 14.733], [-19.459, 10.707, 15.072], [-7.71, 8.099, 17.241], [-6.848, 5.611, 17.234], [-5.982, 10.145, 17.249], [-10.372, 8.502, 17.248], [-9.503, 6.022, 17.26], [-8.619, 10.573, 17.261], [-13.011, 8.924, 17.265], [-12.129, 6.428, 17.238], [-11.273, 11.0, 17.245], [-15.64, 9.333, 17.268], [-14.75, 6.851, 17.275], [-13.87, 11.404, 17.254], [-18.289, 9.738, 17.265], [-17.402, 7.258, 17.267], [-16.529, 4.78, 17.282], [-20.063, 7.646, 17.176], [-19.17, 5.198, 17.244], [-7.432, 9.6, 19.448], [-6.554, 7.119, 19.448], [-5.676, 4.637, 19.448], [-10.066, 10.014, 19.448], [-9.188, 7.532, 19.448], [-8.31, 5.051, 19.448], [-12.7, 10.428, 19.448], [-11.822, 7.946, 19.448], [-10.944, 5.464, 19.448], [-15.334, 10.841, 19.448], [-14.456, 8.36, 19.448], [-13.578, 5.878, 19.448], [-17.968, 11.255, 19.448], [-17.09, 8.773, 19.448], [-16.212, 6.292, 19.448], [-19.724, 9.187, 19.448], [-18.846, 6.705, 19.448], [-8.017, 6.567, 21.661], [-7.139, 11.117, 21.661], [-6.261, 8.635, 21.661], [-10.651, 6.981, 21.661], [-9.773, 11.53, 21.661], [-8.895, 9.049, 21.661], [-13.285, 7.394, 21.661], [-12.407, 4.913, 21.661], [-11.529, 9.462, 21.661], [-15.919, 7.808, 21.661], [-15.041, 5.326, 21.661], [-14.163, 9.876, 21.661], [-18.553, 8.222, 21.661], [-17.675, 5.74, 21.661], [-16.797, 10.29, 21.661], [-20.309, 6.154, 21.661], [-19.431, 10.703, 21.661]]}, "structure_relaxed_by_DFT": {"cell_angstrom": [[0.0, 7.031, 0.0], [-14.926, 0.0, 0.0], [0.0, 0.0, 27.161]], "elements": ["O", "O", "O", "O", "La", "La", "La", "La", "O", "O", "O", "O", "Si", "Si", "Si", "Si", "O", "O", "O", "O", "O", "O", "O", "O", "O", "O", "O", "O", "La", "La", "La", "La", "La", "La", "La", "La", "O", "O", "O", "O", "O", "O", "O", "O", "O", "O", "O", "O", "Si", "Si", "Si", "Si", "O", "O", "O", "O", "La", "La", "La", "La", "O", "O", "O", "O", "Ir", "Ir", "Ir", "Ir", "Ir", "Ir", "Ir", "Ir", "Ir", "Ir", "Ir", "Ir", "Ir", "Ir", "Ir", "Ir", "Ir", "Ir", "Ir", "Ir", "Ir", "Ir", "Ir", "Ir", "Ir", "Ir", "Ir", "Ir", "Ir", "Ir", "Ir", "Ir", "Ir", "Ir", "Ir", "Ir", "Ir", "Ir", "Ir", "Ir", "Ir", "Ir", "Ir", "Ir", "Ir", "Ir", "Ir", "Ir", "Ir", "Ir", "Ir", "Ir", "Ir", "Ir", "Ir", "Ir", "Ir", "Ir", "Ir", "Ir", "Ir", "Ir", "Ir", "Ir", "Ir", "Ir", "Ir", "Ir"], "positions_angstrom": [[-2.059, 3.376, 5.5], [-9.522, 3.376, 5.5], [-1.668, 6.892, 5.501], [-9.131, 6.892, 5.501], [-4.406, 3.272, 5.561], [-11.868, 3.272, 5.561], [-6.784, 6.788, 5.561], [-14.246, 6.788, 5.561], [-4.18, 5.598, 5.518], [-11.643, 5.598, 5.518], [-7.01, 2.082, 5.517], [-14.473, 2.082, 5.517], [-0.591, 3.194, 6.141], [-8.054, 3.194, 6.141], [-3.137, 6.709, 6.142], [-10.6, 6.709, 6.142], [-4.153, 1.001, 6.192], [-11.616, 1.001, 6.192], [-7.038, 4.517, 6.192], [-14.501, 4.517, 6.192], [-0.87, 2.943, 7.774], [-8.333, 2.943, 7.774], [-2.858, 6.459, 7.774], [-10.321, 6.459, 7.774], [-6.56, 6.822, 7.823], [-14.023, 6.822, 7.823], [-4.633, 3.306, 7.822], [-12.096, 3.306, 7.822], [-4.654, 0.99, 8.697], [-12.117, 0.99, 8.697], [-6.54, 4.506, 8.697], [-14.003, 4.506, 8.697], [-0.96, 0.754, 8.884], [-8.425, 0.752, 8.92], [-2.786, 4.274, 8.978], [-10.227, 4.266, 8.947], [-2.802, 2.013, 9.77], [-10.285, 1.973, 9.736], [-0.909, 5.489, 9.757], [-8.363, 5.523, 9.735], [-4.809, 5.73, 10.059], [-12.27, 5.824, 10.158], [-6.317, 2.169, 10.06], [-13.989, 2.208, 9.702], [-0.373, 0.803, 11.408], [-8.101, 0.846, 11.387], [-3.208, 4.336, 11.545], [-10.561, 4.364, 11.398], [-4.197, 5.674, 11.602], [-11.66, 5.567, 11.673], [-6.995, 2.061, 11.564], [-14.22, 2.068, 11.335], [-0.274, 3.303, 11.777], [-7.919, 3.365, 11.81], [-3.086, 6.85, 11.806], [-10.659, 6.735, 12.256], [-0.793, 5.576, 12.084], [-8.334, 5.606, 12.105], [-2.56, 2.079, 12.094], [-10.374, 2.071, 12.083], [-5.447, 5.729, 12.662], [-12.853, 5.197, 12.719], [-5.902, 1.779, 12.732], [-12.764, 1.871, 11.964], [-8.059, 6.572, 14.997], [-7.209, 11.091, 14.987], [-6.284, 8.636, 14.772], [-10.695, 6.972, 14.909], [-9.827, 11.522, 14.981], [-8.926, 9.052, 14.982], [-13.347, 7.404, 14.989], [-12.481, 4.915, 14.775], [-11.6, 9.469, 14.996], [-15.955, 7.812, 14.975], [-15.103, 5.327, 15.034], [-14.214, 9.873, 14.98], [-18.575, 8.215, 14.999], [-17.711, 5.742, 14.989], [-16.839, 10.292, 14.993], [-20.339, 6.106, 14.763], [-19.462, 10.688, 14.992], [-7.732, 8.084, 17.155], [-6.865, 5.592, 17.139], [-5.996, 10.128, 17.148], [-10.388, 8.487, 17.142], [-9.508, 6.01, 17.166], [-8.634, 10.558, 17.182], [-13.027, 8.904, 17.181], [-12.138, 6.416, 17.126], [-11.28, 10.984, 17.149], [-15.655, 9.317, 17.182], [-14.771, 6.838, 17.192], [-13.888, 11.389, 17.167], [-18.299, 9.726, 17.176], [-17.413, 7.248, 17.188], [-16.542, 4.771, 17.2], [-20.067, 7.637, 17.09], [-19.177, 5.182, 17.152], [-7.447, 9.588, 19.366], [-6.569, 7.106, 19.366], [-5.691, 4.624, 19.366], [-10.081, 10.001, 19.366], [-9.203, 7.52, 19.366], [-8.325, 5.038, 19.366], [-12.715, 10.415, 19.366], [-11.837, 7.933, 19.366], [-10.959, 5.452, 19.366], [-15.349, 10.828, 19.366], [-14.471, 8.347, 19.366], [-13.593, 5.865, 19.366], [-17.983, 11.242, 19.366], [-17.105, 8.76, 19.366], [-16.227, 6.279, 19.366], [-19.739, 9.174, 19.366], [-18.861, 6.692, 19.366], [-8.032, 6.554, 21.579], [-7.154, 11.104, 21.579], [-6.276, 8.622, 21.579], [-10.666, 6.968, 21.579], [-9.788, 11.518, 21.579], [-8.91, 9.036, 21.579], [-13.3, 7.382, 21.579], [-12.422, 4.9, 21.579], [-11.544, 9.45, 21.579], [-15.934, 7.795, 21.579], [-15.056, 5.314, 21.579], [-14.178, 9.863, 21.579], [-18.568, 8.209, 21.579], [-17.69, 5.727, 21.579], [-16.812, 10.277, 21.579], [-20.324, 6.141, 21.579], [-19.446, 10.69, 21.579]]}, "notes_on_the_results": {"warnings": ["The ceramic's top, from which the height is taken, is at its highest O, and 0.55 Å above the bare face's. Of the atoms in its outer 1 Å, 4 of 12 O have risen by 0.12 to 0.55 Å, 1 of 4 Si has risen by 0.15 Å, 5 of 12 O have sunk by 0.10 to 0.36 Å and 1 of 4 Si has sunk by 0.19 Å. The rest have kept their heights within 0.1 Å."]}, "run_times": ["search of a film's placings with PET-MAD (132 atoms): 136 s on 16 vCPUs (AMD EPYC).", "r²SCAN+rVV10 relaxation of a slab, 5 runs (64 to 132 atoms): 72 to 677 s each on 16 vCPUs (AMD EPYC, Intel Xeon).", "r²SCAN+rVV10 levels of a slab (132 atoms): 142 s on 16 vCPUs (AMD EPYC)."]}